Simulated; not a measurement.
{"material": "amorphous P₀.₈Nb₀.₂O₂.₅ on GaN", "family": "amorphous insulators on GaN and silicon carbide", "design": {"channel": "GaN", "host": "P", "guest": "Nb", "share": 0.2, "nitrogen": 0}, "what": "one periodic stack of amorphous P₀.₈Nb₀.₂O₂.₅ and GaN(0001), with two interfaces", "formula": "Ga120Nb6H18N120O84P24", "method": "Quenched from the melt with the learned potential PET-MAD, and partly relaxed in r²SCAN with the channel's inner planes held. The barriers use this stack's line-up, HSE06 edges for the channel, and dielectric-dependent PBE0 edges for the vibrating glass. The channel is two mirrored halves, whose backs are capped with hydrogen and face each other across a gap.", "check_against_measurements": {"summary": "Barriers for holes were compared with 18 photoemission values from three groups, mostly of simple oxides on GaN. A change of insulator within one group's values was 0.63 eV off, against 1.03 eV for predicting no change, but among the metal oxides alone it was hardly better than predicting no change. Barriers for electrons failed the same check (1.6 eV off, no better than no change), and oxynitrides, the interface's own dipole and the other properties are unchecked.", "properties": {"barrier for holes": {"bar": "missed, with an error in a change of 0.63 eV, where 0.5 was allowed and predicting no change gives 1.03", "least_change_taken_as_resolved": "0.65 eV"}}, "failed": {"barrier for electrons": "an error in a change of 1.63 eV, against a bar of 0.50 and 1.60 for predicting no change"}}, "known_limit": "Against 12 measured cases on GaN and SiC, ten of this method's conduction edges were within about 0.8 eV, as often high as low. MgO's was about 3 eV too low, and that of an oxide of Al and Ti 1.5 eV too high. So a change in the barrier for electrons between insulators was no better than predicting none.", "caveats": ["By our own rule, a cell is partly crystallised if its cations' strongest Bragg peak is over half a perfect crystal's. Glassy ones have 0.15 to 0.4 of it, and some lie between.", "The hybrid's gaps of these glasses can miss those of real films by about 2 eV either way. Silica's is 9.9 eV against a measured 8.9 (Afanas'ev and Stesmans, 2000), and MgO's barriers on GaN are 2.3 eV for holes and 0.1 for electrons, against a measured 1.2 and 2.8 (Supardan and colleagues, 2019)."], "quench_ps": 13.8, "partly_crystallised": false, "strongest_bragg_peak_of_the_cations": 0.349, "barriers_ev": {"electrons": 2.75, "holes": 0.952}, "r2scan_gap_at_one_k_point_ev": 1.764, "largest_force_left_ev_angstrom": 0.396, "structure_from_learned_potential": {"lattice_angstrom": [[9.567, 5.524, 0.0], [-9.567, 5.524, 0.0], [0.0, 0.0, 50.731]], "sites_fractional": [["Ga", 0.0001, 0.5017, 0.5508], ["Ga", 0.1758, 0.8371, 0.554], ["Ga", 0.0022, 0.9995, 0.5532], ["Ga", 0.1673, 0.3371, 0.5541], ["Ga", 0.3381, 0.6704, 0.5541], ["Ga", 0.3303, 0.1626, 0.5509], ["Ga", 0.5028, 0.501, 0.5537], ["Ga", 0.6692, 0.8328, 0.5518], ["Ga", 0.5024, 0.0011, 0.5489], ["Ga", 0.6652, 0.3253, 0.5565], ["Ga", 0.8335, 0.6664, 0.5522], ["Ga", 0.8394, 0.1722, 0.5517], ["N", 0.1701, 0.6674, 0.5406], ["N", 0.335, 0.9986, 0.538], ["N", 0.1646, 0.1698, 0.5407], ["N", 0.3362, 0.5021, 0.5421], ["N", 0.5038, 0.833, 0.5395], ["N", 0.5019, 0.332, 0.5424], ["N", 0.6678, 0.6661, 0.539], ["N", 0.8359, 0.002, 0.5409], ["N", 0.6708, 0.1685, 0.5401], ["N", 0.8271, 0.4953, 0.5414], ["N", 0.0054, 0.8327, 0.5415], ["N", 0.0033, 0.3363, 0.5386], ["Ga", 0.1677, 0.6672, 0.5021], ["Ga", 0.3325, 0.999, 0.5007], ["Ga", 0.1657, 0.1675, 0.502], ["Ga", 0.3335, 0.5003, 0.5026], ["Ga", 0.5003, 0.8323, 0.5013], ["Ga", 0.5013, 0.3337, 0.5026], ["Ga", 0.6666, 0.6664, 0.5014], ["Ga", 0.8337, 0.0003, 0.502], ["Ga", 0.6679, 0.1681, 0.5016], ["Ga", 0.8316, 0.4987, 0.5023], ["Ga", 0.0013, 0.8332, 0.5023], ["Ga", 0.0009, 0.3337, 0.5011], ["N", 0.0, 0.5, 0.4893], ["N", 0.1667, 0.8333, 0.4893], ["N", 0.0, 0.0, 0.4893], ["N", 0.1667, 0.3333, 0.4893], ["N", 0.3333, 0.6667, 0.4893], ["N", 0.3333, 0.1667, 0.4893], ["N", 0.5, 0.5, 0.4893], ["N", 0.6667, 0.8333, 0.4893], ["N", 0.5, 0.0, 0.4893], ["N", 0.6667, 0.3333, 0.4893], ["N", 0.8333, 0.6667, 0.4893], ["N", 0.8333, 0.1667, 0.4893], ["Ga", 0.0, 0.5, 0.4507], ["Ga", 0.1667, 0.8333, 0.4507], ["Ga", 0.0, 0.0, 0.4507], ["Ga", 0.1667, 0.3333, 0.4507], ["Ga", 0.3333, 0.6667, 0.4507], ["Ga", 0.3333, 0.1667, 0.4507], ["Ga", 0.5, 0.5, 0.4507], ["Ga", 0.6667, 0.8333, 0.4507], ["Ga", 0.5, 0.0, 0.4507], ["Ga", 0.6667, 0.3333, 0.4507], ["Ga", 0.8333, 0.6667, 0.4507], ["Ga", 0.8333, 0.1667, 0.4507], ["N", 0.1667, 0.6667, 0.4381], ["N", 0.3333, 1.0, 0.4381], ["N", 0.1667, 0.1667, 0.4381], ["N", 0.3333, 0.5, 0.4381], ["N", 0.5, 0.8333, 0.4381], ["N", 0.5, 0.3333, 0.4381], ["N", 0.6667, 0.6667, 0.4381], ["N", 0.8333, 1.0, 0.4381], ["N", 0.6667, 0.1667, 0.4381], ["N", 0.8333, 0.5, 0.4381], ["N", 0.0, 0.8333, 0.4381], ["N", 1.0, 0.3333, 0.4381], ["Ga", 0.1667, 0.6667, 0.3995], ["Ga", 0.3333, 1.0, 0.3995], ["Ga", 0.1667, 0.1667, 0.3995], ["Ga", 0.3333, 0.5, 0.3995], ["Ga", 0.5, 0.8333, 0.3995], ["Ga", 0.5, 0.3333, 0.3995], ["Ga", 0.6667, 0.6667, 0.3995], ["Ga", 0.8333, 1.0, 0.3995], ["Ga", 0.6667, 0.1667, 0.3995], ["Ga", 0.8333, 0.5, 0.3995], ["Ga", 0.0, 0.8333, 0.3995], ["Ga", 1.0, 0.3333, 0.3995], ["N", 0.0, 0.5, 0.3869], ["N", 0.1667, 0.8333, 0.3869], ["N", 0.0, 0.0, 0.3869], ["N", 0.1667, 0.3333, 0.3869], ["N", 0.3333, 0.6667, 0.3869], ["N", 0.3333, 0.1667, 0.3869], ["N", 0.5, 0.5, 0.3869], ["N", 0.6667, 0.8333, 0.3869], ["N", 0.5, 0.0, 0.3869], ["N", 0.6667, 0.3333, 0.3869], ["N", 0.8333, 0.6667, 0.3869], ["N", 0.8333, 0.1667, 0.3869], ["Ga", 0.0, 0.5, 0.3483], ["Ga", 0.1667, 0.8333, 0.3483], ["Ga", 0.0, 0.0, 0.3483], ["Ga", 0.1667, 0.3333, 0.3483], ["Ga", 0.3333, 0.6667, 0.3483], ["Ga", 0.3333, 0.1667, 0.3483], ["Ga", 0.5, 0.5, 0.3483], ["Ga", 0.6667, 0.8333, 0.3483], ["Ga", 0.5, 0.0, 0.3483], ["Ga", 0.6667, 0.3333, 0.3483], ["Ga", 0.8333, 0.6667, 0.3483], ["Ga", 0.8333, 0.1667, 0.3483], ["N", 0.1667, 0.6667, 0.3357], ["N", 0.3333, 1.0, 0.3357], ["N", 0.1667, 0.1667, 0.3357], ["N", 0.3333, 0.5, 0.3357], ["N", 0.5, 0.8333, 0.3357], ["N", 0.5, 0.3333, 0.3357], ["N", 0.6667, 0.6667, 0.3357], ["N", 0.8333, 1.0, 0.3357], ["N", 0.6667, 0.1667, 0.3357], ["N", 0.8333, 0.5, 0.3357], ["N", 0.0, 0.8333, 0.3357], ["N", 1.0, 0.3333, 0.3357], ["H", 0.3333, 1.0, 0.3156], ["H", 0.1667, 0.1667, 0.3156], ["H", 0.3333, 0.5, 0.3156], ["H", 0.5, 0.8333, 0.3156], ["H", 0.6667, 0.6667, 0.3156], ["H", 0.6667, 0.1667, 0.3156], ["H", 0.8333, 0.5, 0.3156], ["H", 0.0, 0.8333, 0.3156], ["H", 1.0, 0.3333, 0.3156], ["Ga", 0.9987, 0.4979, 0.9993], ["Ga", 0.1641, 0.8326, 0.0011], ["Ga", 0.0012, 0.9977, 0.9996], ["Ga", 0.1676, 0.3324, 0.9988], ["Ga", 0.326, 0.6596, 0.9986], ["Ga", 0.3369, 0.1707, 0.9995], ["Ga", 0.5001, 0.4979, 0.0009], ["Ga", 0.6678, 0.8319, 0.9992], ["Ga", 0.5028, 0.0052, 0.9991], ["Ga", 0.6659, 0.3348, 0.0026], ["Ga", 0.8347, 0.6659, 0.0016], ["Ga", 0.8349, 0.1718, 0.9996], ["N", 0.1639, 0.6654, 0.0123], ["N", 0.3345, 0.0008, 0.0114], ["N", 0.1673, 0.1647, 0.0119], ["N", 0.3332, 0.4979, 0.0124], ["N", 0.4975, 0.8318, 0.0099], ["N", 0.4986, 0.333, 0.0147], ["N", 0.6665, 0.6668, 0.0124], ["N", 0.8334, 0.002, 0.0109], ["N", 0.6673, 0.1669, 0.0131], ["N", 0.8351, 0.5, 0.0134], ["N", 0.9994, 0.8337, 0.0144], ["N", 0.0027, 0.3341, 0.0125], ["Ga", 0.166, 0.666, 0.0509], ["Ga", 0.3337, 0.0007, 0.0507], ["Ga", 0.167, 0.1665, 0.0506], ["Ga", 0.3329, 0.4992, 0.0509], ["Ga", 0.4993, 0.8328, 0.0502], ["Ga", 0.4994, 0.3332, 0.0521], ["Ga", 0.6666, 0.6665, 0.0512], ["Ga", 0.8339, 0.0006, 0.0505], ["Ga", 0.6669, 0.1665, 0.0514], ["Ga", 0.8343, 0.5003, 0.0515], ["Ga", 0.0001, 0.8338, 0.0519], ["Ga", 0.0008, 0.3337, 0.0509], ["N", 0.0, 0.5, 0.0638], ["N", 0.1667, 0.8333, 0.0638], ["N", 0.0, 0.0, 0.0638], ["N", 0.1667, 0.3333, 0.0638], ["N", 0.3333, 0.6667, 0.0638], ["N", 0.3333, 0.1667, 0.0638], ["N", 0.5, 0.5, 0.0638], ["N", 0.6667, 0.8333, 0.0638], ["N", 0.5, 0.0, 0.0638], ["N", 0.6667, 0.3333, 0.0638], ["N", 0.8333, 0.6667, 0.0638], ["N", 0.8333, 0.1667, 0.0638], ["Ga", 0.0, 0.5, 0.1024], ["Ga", 0.1667, 0.8333, 0.1024], ["Ga", 0.0, 0.0, 0.1024], ["Ga", 0.1667, 0.3333, 0.1024], ["Ga", 0.3333, 0.6667, 0.1024], ["Ga", 0.3333, 0.1667, 0.1024], ["Ga", 0.5, 0.5, 0.1024], ["Ga", 0.6667, 0.8333, 0.1024], ["Ga", 0.5, 0.0, 0.1024], ["Ga", 0.6667, 0.3333, 0.1024], ["Ga", 0.8333, 0.6667, 0.1024], ["Ga", 0.8333, 0.1667, 0.1024], ["N", 0.1667, 0.6667, 0.115], ["N", 0.3333, 1.0, 0.115], ["N", 0.1667, 0.1667, 0.115], ["N", 0.3333, 0.5, 0.115], ["N", 0.5, 0.8333, 0.115], ["N", 0.5, 0.3333, 0.115], ["N", 0.6667, 0.6667, 0.115], ["N", 0.8333, 1.0, 0.115], ["N", 0.6667, 0.1667, 0.115], ["N", 0.8333, 0.5, 0.115], ["N", 0.0, 0.8333, 0.115], ["N", 1.0, 0.3333, 0.115], ["Ga", 0.1667, 0.6667, 0.1536], ["Ga", 0.3333, 1.0, 0.1536], ["Ga", 0.1667, 0.1667, 0.1536], ["Ga", 0.3333, 0.5, 0.1536], ["Ga", 0.5, 0.8333, 0.1536], ["Ga", 0.5, 0.3333, 0.1536], ["Ga", 0.6667, 0.6667, 0.1536], ["Ga", 0.8333, 1.0, 0.1536], ["Ga", 0.6667, 0.1667, 0.1536], ["Ga", 0.8333, 0.5, 0.1536], ["Ga", 0.0, 0.8333, 0.1536], ["Ga", 1.0, 0.3333, 0.1536], ["N", 0.0, 0.5, 0.1662], ["N", 0.1667, 0.8333, 0.1662], ["N", 0.0, 0.0, 0.1662], ["N", 0.1667, 0.3333, 0.1662], ["N", 0.3333, 0.6667, 0.1662], ["N", 0.3333, 0.1667, 0.1662], ["N", 0.5, 0.5, 0.1662], ["N", 0.6667, 0.8333, 0.1662], ["N", 0.5, 0.0, 0.1662], ["N", 0.6667, 0.3333, 0.1662], ["N", 0.8333, 0.6667, 0.1662], ["N", 0.8333, 0.1667, 0.1662], ["Ga", 0.0, 0.5, 0.2048], ["Ga", 0.1667, 0.8333, 0.2048], ["Ga", 0.0, 0.0, 0.2048], ["Ga", 0.1667, 0.3333, 0.2048], ["Ga", 0.3333, 0.6667, 0.2048], ["Ga", 0.3333, 0.1667, 0.2048], ["Ga", 0.5, 0.5, 0.2048], ["Ga", 0.6667, 0.8333, 0.2048], ["Ga", 0.5, 0.0, 0.2048], ["Ga", 0.6667, 0.3333, 0.2048], ["Ga", 0.8333, 0.6667, 0.2048], ["Ga", 0.8333, 0.1667, 0.2048], ["N", 0.1667, 0.6667, 0.2174], ["N", 0.3333, 1.0, 0.2174], ["N", 0.1667, 0.1667, 0.2174], ["N", 0.3333, 0.5, 0.2174], ["N", 0.5, 0.8333, 0.2174], ["N", 0.5, 0.3333, 0.2174], ["N", 0.6667, 0.6667, 0.2174], ["N", 0.8333, 1.0, 0.2174], ["N", 0.6667, 0.1667, 0.2174], ["N", 0.8333, 0.5, 0.2174], ["N", 0.0, 0.8333, 0.2174], ["N", 1.0, 0.3333, 0.2174], ["H", 0.3333, 1.0, 0.2375], ["H", 0.1667, 0.1667, 0.2375], ["H", 0.3333, 0.5, 0.2375], ["H", 0.5, 0.8333, 0.2375], ["H", 0.6667, 0.6667, 0.2375], ["H", 0.6667, 0.1667, 0.2375], ["H", 0.8333, 0.5, 0.2375], ["H", 0.0, 0.8333, 0.2375], ["H", 1.0, 0.3333, 0.2375], ["O", 0.5388, 0.3529, 0.9254], ["P", 0.7387, 0.746, 0.8874], ["P", 0.9883, 0.3559, 0.5973], ["O", 0.4753, 0.0359, 0.9134], ["P", 0.2887, 0.1646, 0.6071], ["O", 0.9127, 0.5705, 0.89], ["O", 0.3816, 0.8289, 0.9453], ["O", 0.6826, 0.8098, 0.5881], ["O", 0.7903, 0.7221, 0.6741], ["O", 0.1475, 0.7255, 0.7909], ["O", 0.632, 0.9548, 0.9294], ["O", 0.4054, 0.1688, 0.6241], ["O", 0.414, 0.8465, 0.7871], ["O", 0.5385, 0.0616, 0.9628], ["O", 0.6776, 0.6762, 0.6287], ["O", 0.2076, 0.6052, 0.6337], ["O", 0.7908, 0.034, 0.7254], ["O", 0.7017, 0.0801, 0.6312], ["P", 0.5148, 0.3472, 0.9551], ["O", 0.3158, 0.934, 0.8196], ["O", 0.7598, 0.8336, 0.9156], ["O", 0.1273, 0.372, 0.5882], ["O", 0.2177, 0.821, 0.5894], ["P", 0.6398, 0.8147, 0.934], ["P", 0.7787, 0.7858, 0.6503], ["O", 0.5941, 0.2061, 0.6551], ["O", 0.8234, 0.1994, 0.9636], ["P", 0.1319, 0.5173, 0.7018], ["P", 0.5649, 0.9355, 0.7756], ["O", 0.294, 0.9691, 0.7703], ["O", 0.1903, 0.0652, 0.7232], ["Nb", 0.7156, 0.432, 0.9033], ["O", 0.2246, 0.8925, 0.9038], ["O", 0.2536, 0.2523, 0.6846], ["O", 0.2627, 0.5905, 0.9655], ["O", 0.0234, 0.4102, 0.72], ["P", 0.3636, 0.9192, 0.8928], ["O", 0.8672, 0.6863, 0.9657], ["P", 0.3013, 0.4077, 0.6746], ["O", 0.5404, 0.5455, 0.5893], ["P", 0.5027, 0.9693, 0.9388], ["O", 0.921, 0.8726, 0.6344], ["O", 0.6007, 0.005, 0.6754], ["O", 0.1335, 0.8281, 0.9651], ["P", 0.6326, 0.1575, 0.7576], ["O", 0.502, 0.4737, 0.9646], ["P", 0.2749, 0.8592, 0.7913], ["O", 0.9516, 0.1111, 0.6251], ["P", 0.1303, 0.288, 0.9336], ["O", 0.8645, 0.2178, 0.5876], ["O", 0.4455, 0.4873, 0.6662], ["P", 0.3598, 0.8483, 0.5996], ["O", 0.306, 0.299, 0.598], ["O", 0.7953, 0.3393, 0.9261], ["O", 0.9999, 0.3163, 0.9281], ["O", 0.6901, 0.5961, 0.8974], ["Nb", 0.0312, 0.7568, 0.8909], ["O", 0.1565, 0.0689, 0.6253], ["O", 0.278, 0.2003, 0.7808], ["O", 0.636, 0.2617, 0.5927], ["O", 0.9739, 0.4792, 0.5871], ["P", 0.2008, 0.2039, 0.7145], ["O", 0.9865, 0.3654, 0.6283], ["Nb", 0.2909, 0.6251, 0.9292], ["O", 0.3824, 0.2108, 0.9637], ["O", 0.8965, 0.8076, 0.8792], ["O", 0.273, 0.0732, 0.5828], ["O", 0.1452, 0.6244, 0.9156], ["P", 0.9972, 0.8197, 0.9554], ["O", 0.6796, 0.8194, 0.9626], ["O", 0.2518, 0.4728, 0.6968], ["O", 0.4846, 0.9887, 0.5855], ["P", 0.5932, 0.1479, 0.6834], ["O", 0.218, 0.0705, 0.8426], ["O", 0.3876, 0.7986, 0.892], ["O", 0.1344, 0.2809, 0.9641], ["O", 0.5485, 0.9979, 0.7472], ["O", 0.6484, 0.8692, 0.7769], ["Nb", 0.8746, 0.1969, 0.7129], ["O", 0.3792, 0.7274, 0.5898], ["O", 0.5412, 0.2243, 0.7568], ["O", 0.9935, 0.9515, 0.964], ["Nb", 0.5576, 0.1306, 0.6194], ["O", 0.7395, 0.2432, 0.6949], ["P", 0.998, 0.0143, 0.6176], ["O", 0.0613, 0.1981, 0.7151], ["O", 0.253, 0.4319, 0.9239], ["O", 0.1988, 0.6663, 0.7059], ["O", 0.3832, 0.9975, 0.8658], ["O", 0.0484, 0.4661, 0.6728], ["P", 0.7298, 0.0312, 0.6578], ["O", 0.7743, 0.2432, 0.7459], ["O", 0.6516, 0.7673, 0.8689], ["O", 0.6479, 0.3579, 0.9674], ["P", 0.1191, 0.4702, 0.6459], ["O", 0.1094, 0.1647, 0.9194], ["O", 0.8615, 0.1223, 0.6731], ["P", 0.2509, 0.9599, 0.8456], ["O", 0.1901, 0.3771, 0.6513], ["O", 0.9638, 0.4626, 0.9633], ["Nb", 0.3308, 0.1486, 0.7544], ["O", 0.9895, 0.8022, 0.9256], ["O", 0.8026, 0.6636, 0.5885], ["P", 0.6758, 0.6744, 0.5978], ["O", 0.3214, 0.3056, 0.7323], ["O", 0.7095, 0.8824, 0.6523], ["O", 0.6561, 0.3321, 0.8762], ["O", 0.6327, 0.0976, 0.7867], ["O", 0.1333, 0.8155, 0.8564], ["O", 0.5056, 0.6893, 0.926], ["P", 0.8939, 0.3308, 0.9462], ["O", 0.984, 0.9686, 0.5889], ["O", 0.4028, 0.9119, 0.627], ["O", 0.4726, 0.1157, 0.6998]]}, "structure_after_r2scan": {"lattice_angstrom": [[9.567, 5.524, 0.0], [-9.567, 5.524, 0.0], [0.0, 0.0, 50.731]], "sites_fractional": [["Ga", 0.0008, 0.5018, 0.551], ["Ga", 0.1739, 0.8384, 0.5543], ["Ga", 0.0021, 0.0013, 0.5528], ["Ga", 0.1685, 0.3346, 0.5554], ["Ga", 0.3365, 0.6704, 0.5539], ["Ga", 0.3258, 0.1619, 0.5507], ["Ga", 0.5009, 0.4976, 0.5548], ["Ga", 0.6688, 0.8324, 0.552], ["Ga", 0.5019, 0.0006, 0.549], ["Ga", 0.6622, 0.323, 0.5572], ["Ga", 0.8327, 0.6658, 0.5525], ["Ga", 0.8391, 0.172, 0.5523], ["N", 0.1696, 0.6688, 0.5405], ["N", 0.3347, 0.9988, 0.5383], ["N", 0.1626, 0.17, 0.5397], ["N", 0.3355, 0.5016, 0.5427], ["N", 0.5034, 0.8328, 0.5396], ["N", 0.5006, 0.3304, 0.5422], ["N", 0.6663, 0.6646, 0.5394], ["N", 0.8339, 0.0016, 0.5406], ["N", 0.67, 0.1679, 0.5403], ["N", 0.8266, 0.4945, 0.5419], ["N", 0.0038, 0.8333, 0.5417], ["N", 0.0043, 0.3361, 0.5391], ["Ga", 0.1676, 0.6675, 0.5021], ["Ga", 0.3326, 0.9992, 0.5008], ["Ga", 0.1655, 0.168, 0.5017], ["Ga", 0.3333, 0.4999, 0.503], ["Ga", 0.5004, 0.8325, 0.5014], ["Ga", 0.5014, 0.3338, 0.5028], ["Ga", 0.6663, 0.6661, 0.5017], ["Ga", 0.8333, 0.0005, 0.502], ["Ga", 0.668, 0.1683, 0.5018], ["Ga", 0.8312, 0.4984, 0.5026], ["Ga", 0.0011, 0.8333, 0.5024], ["Ga", 0.0013, 0.3336, 0.5016], ["N", 0.0, 0.5, 0.4893], ["N", 0.1667, 0.8333, 0.4893], ["N", 0.0, 0.0, 0.4893], ["N", 0.1667, 0.3333, 0.4893], ["N", 0.3333, 0.6667, 0.4893], ["N", 0.3333, 0.1667, 0.4893], ["N", 0.5, 0.5, 0.4893], ["N", 0.6667, 0.8333, 0.4893], ["N", 0.5, 0.0, 0.4893], ["N", 0.6667, 0.3333, 0.4893], ["N", 0.8333, 0.6667, 0.4893], ["N", 0.8333, 0.1667, 0.4893], ["Ga", 0.0, 0.5, 0.4507], ["Ga", 0.1667, 0.8333, 0.4507], ["Ga", 0.0, 0.0, 0.4507], ["Ga", 0.1667, 0.3333, 0.4507], ["Ga", 0.3333, 0.6667, 0.4507], ["Ga", 0.3333, 0.1667, 0.4507], ["Ga", 0.5, 0.5, 0.4507], ["Ga", 0.6667, 0.8333, 0.4507], ["Ga", 0.5, 0.0, 0.4507], ["Ga", 0.6667, 0.3333, 0.4507], ["Ga", 0.8333, 0.6667, 0.4507], ["Ga", 0.8333, 0.1667, 0.4507], ["N", 0.1667, 0.6667, 0.4381], ["N", 0.3333, 1.0, 0.4381], ["N", 0.1667, 0.1667, 0.4381], ["N", 0.3333, 0.5, 0.4381], ["N", 0.5, 0.8333, 0.4381], ["N", 0.5, 0.3333, 0.4381], ["N", 0.6667, 0.6667, 0.4381], ["N", 0.8333, 1.0, 0.4381], ["N", 0.6667, 0.1667, 0.4381], ["N", 0.8333, 0.5, 0.4381], ["N", 0.0, 0.8333, 0.4381], ["N", 1.0, 0.3333, 0.4381], ["Ga", 0.1667, 0.6667, 0.3995], ["Ga", 0.3333, 1.0, 0.3995], ["Ga", 0.1667, 0.1667, 0.3995], ["Ga", 0.3333, 0.5, 0.3995], ["Ga", 0.5, 0.8333, 0.3995], ["Ga", 0.5, 0.3333, 0.3995], ["Ga", 0.6667, 0.6667, 0.3995], ["Ga", 0.8333, 1.0, 0.3995], ["Ga", 0.6667, 0.1667, 0.3995], ["Ga", 0.8333, 0.5, 0.3995], ["Ga", 0.0, 0.8333, 0.3995], ["Ga", 1.0, 0.3333, 0.3995], ["N", 0.0, 0.5, 0.3869], ["N", 0.1667, 0.8333, 0.3869], ["N", 0.0, 0.0, 0.3869], ["N", 0.1667, 0.3333, 0.3869], ["N", 0.3333, 0.6667, 0.3869], ["N", 0.3333, 0.1667, 0.3869], ["N", 0.5, 0.5, 0.3869], ["N", 0.6667, 0.8333, 0.3869], ["N", 0.5, 0.0, 0.3869], ["N", 0.6667, 0.3333, 0.3869], ["N", 0.8333, 0.6667, 0.3869], ["N", 0.8333, 0.1667, 0.3869], ["Ga", 0.0, 0.5, 0.3483], ["Ga", 0.1667, 0.8333, 0.3483], ["Ga", 0.0, 0.0, 0.3483], ["Ga", 0.1667, 0.3333, 0.3483], ["Ga", 0.3333, 0.6667, 0.3483], ["Ga", 0.3333, 0.1667, 0.3483], ["Ga", 0.5, 0.5, 0.3483], ["Ga", 0.6667, 0.8333, 0.3483], ["Ga", 0.5, 0.0, 0.3483], ["Ga", 0.6667, 0.3333, 0.3483], ["Ga", 0.8333, 0.6667, 0.3483], ["Ga", 0.8333, 0.1667, 0.3483], ["N", 0.1667, 0.6667, 0.3357], ["N", 0.3333, 1.0, 0.3357], ["N", 0.1667, 0.1667, 0.3357], ["N", 0.3333, 0.5, 0.3357], ["N", 0.5, 0.8333, 0.3357], ["N", 0.5, 0.3333, 0.3357], ["N", 0.6667, 0.6667, 0.3357], ["N", 0.8333, 1.0, 0.3357], ["N", 0.6667, 0.1667, 0.3357], ["N", 0.8333, 0.5, 0.3357], ["N", 0.0, 0.8333, 0.3357], ["N", 1.0, 0.3333, 0.3357], ["H", 0.3333, 1.0, 0.3156], ["H", 0.1667, 0.1667, 0.3156], ["H", 0.3333, 0.5, 0.3156], ["H", 0.5, 0.8333, 0.3156], ["H", 0.6667, 0.6667, 0.3156], ["H", 0.6667, 0.1667, 0.3156], ["H", 0.8333, 0.5, 0.3156], ["H", 0.0, 0.8333, 0.3156], ["H", 1.0, 0.3333, 0.3156], ["Ga", 0.9967, 0.4966, 0.999], ["Ga", 0.164, 0.8327, 0.0017], ["Ga", 0.0001, 0.9975, 0.9999], ["Ga", 0.1673, 0.3339, 0.9986], ["Ga", 0.3254, 0.662, 0.9984], ["Ga", 0.3357, 0.1699, 0.0001], ["Ga", 0.4986, 0.4977, 0.0007], ["Ga", 0.6666, 0.8315, 0.9996], ["Ga", 0.5041, 0.0077, 0.9987], ["Ga", 0.6649, 0.3365, 0.0027], ["Ga", 0.8346, 0.6668, 0.002], ["Ga", 0.8348, 0.1714, 0.0001], ["N", 0.1621, 0.6642, 0.0124], ["N", 0.3354, 0.0011, 0.0116], ["N", 0.1664, 0.1662, 0.0117], ["N", 0.3327, 0.5001, 0.0121], ["N", 0.4974, 0.8339, 0.0099], ["N", 0.4974, 0.3336, 0.015], ["N", 0.6655, 0.666, 0.0126], ["N", 0.8326, 0.0013, 0.0113], ["N", 0.6677, 0.1688, 0.0131], ["N", 0.8349, 0.5005, 0.0135], ["N", 0.9996, 0.8347, 0.0149], ["N", 0.0026, 0.3345, 0.0126], ["Ga", 0.1655, 0.6656, 0.0509], ["Ga", 0.3341, 0.0007, 0.0507], ["Ga", 0.1667, 0.1669, 0.0505], ["Ga", 0.3329, 0.4996, 0.0506], ["Ga", 0.4991, 0.8332, 0.0501], ["Ga", 0.4993, 0.3334, 0.0522], ["Ga", 0.6663, 0.6661, 0.0511], ["Ga", 0.8337, 0.0004, 0.0506], ["Ga", 0.6668, 0.1668, 0.0513], ["Ga", 0.8344, 0.5004, 0.0515], ["Ga", 0.0, 0.8338, 0.0521], ["Ga", 0.0009, 0.3339, 0.0508], ["N", 0.0, 0.5, 0.0638], ["N", 0.1667, 0.8333, 0.0638], ["N", 0.0, 0.0, 0.0638], ["N", 0.1667, 0.3333, 0.0638], ["N", 0.3333, 0.6667, 0.0638], ["N", 0.3333, 0.1667, 0.0638], ["N", 0.5, 0.5, 0.0638], ["N", 0.6667, 0.8333, 0.0638], ["N", 0.5, 0.0, 0.0638], ["N", 0.6667, 0.3333, 0.0638], ["N", 0.8333, 0.6667, 0.0638], ["N", 0.8333, 0.1667, 0.0638], ["Ga", 0.0, 0.5, 0.1024], ["Ga", 0.1667, 0.8333, 0.1024], ["Ga", 0.0, 0.0, 0.1024], ["Ga", 0.1667, 0.3333, 0.1024], ["Ga", 0.3333, 0.6667, 0.1024], ["Ga", 0.3333, 0.1667, 0.1024], ["Ga", 0.5, 0.5, 0.1024], ["Ga", 0.6667, 0.8333, 0.1024], ["Ga", 0.5, 0.0, 0.1024], ["Ga", 0.6667, 0.3333, 0.1024], ["Ga", 0.8333, 0.6667, 0.1024], ["Ga", 0.8333, 0.1667, 0.1024], ["N", 0.1667, 0.6667, 0.115], ["N", 0.3333, 1.0, 0.115], ["N", 0.1667, 0.1667, 0.115], ["N", 0.3333, 0.5, 0.115], ["N", 0.5, 0.8333, 0.115], ["N", 0.5, 0.3333, 0.115], ["N", 0.6667, 0.6667, 0.115], ["N", 0.8333, 1.0, 0.115], ["N", 0.6667, 0.1667, 0.115], ["N", 0.8333, 0.5, 0.115], ["N", 0.0, 0.8333, 0.115], ["N", 1.0, 0.3333, 0.115], ["Ga", 0.1667, 0.6667, 0.1536], ["Ga", 0.3333, 1.0, 0.1536], ["Ga", 0.1667, 0.1667, 0.1536], ["Ga", 0.3333, 0.5, 0.1536], ["Ga", 0.5, 0.8333, 0.1536], ["Ga", 0.5, 0.3333, 0.1536], ["Ga", 0.6667, 0.6667, 0.1536], ["Ga", 0.8333, 1.0, 0.1536], ["Ga", 0.6667, 0.1667, 0.1536], ["Ga", 0.8333, 0.5, 0.1536], ["Ga", 0.0, 0.8333, 0.1536], ["Ga", 1.0, 0.3333, 0.1536], ["N", 0.0, 0.5, 0.1662], ["N", 0.1667, 0.8333, 0.1662], ["N", 0.0, 0.0, 0.1662], ["N", 0.1667, 0.3333, 0.1662], ["N", 0.3333, 0.6667, 0.1662], ["N", 0.3333, 0.1667, 0.1662], ["N", 0.5, 0.5, 0.1662], ["N", 0.6667, 0.8333, 0.1662], ["N", 0.5, 0.0, 0.1662], ["N", 0.6667, 0.3333, 0.1662], ["N", 0.8333, 0.6667, 0.1662], ["N", 0.8333, 0.1667, 0.1662], ["Ga", 0.0, 0.5, 0.2048], ["Ga", 0.1667, 0.8333, 0.2048], ["Ga", 0.0, 0.0, 0.2048], ["Ga", 0.1667, 0.3333, 0.2048], ["Ga", 0.3333, 0.6667, 0.2048], ["Ga", 0.3333, 0.1667, 0.2048], ["Ga", 0.5, 0.5, 0.2048], ["Ga", 0.6667, 0.8333, 0.2048], ["Ga", 0.5, 0.0, 0.2048], ["Ga", 0.6667, 0.3333, 0.2048], ["Ga", 0.8333, 0.6667, 0.2048], ["Ga", 0.8333, 0.1667, 0.2048], ["N", 0.1667, 0.6667, 0.2174], ["N", 0.3333, 1.0, 0.2174], ["N", 0.1667, 0.1667, 0.2174], ["N", 0.3333, 0.5, 0.2174], ["N", 0.5, 0.8333, 0.2174], ["N", 0.5, 0.3333, 0.2174], ["N", 0.6667, 0.6667, 0.2174], ["N", 0.8333, 1.0, 0.2174], ["N", 0.6667, 0.1667, 0.2174], ["N", 0.8333, 0.5, 0.2174], ["N", 0.0, 0.8333, 0.2174], ["N", 1.0, 0.3333, 0.2174], ["H", 0.3333, 1.0, 0.2375], ["H", 0.1667, 0.1667, 0.2375], ["H", 0.3333, 0.5, 0.2375], ["H", 0.5, 0.8333, 0.2375], ["H", 0.6667, 0.6667, 0.2375], ["H", 0.6667, 0.1667, 0.2375], ["H", 0.8333, 0.5, 0.2375], ["H", 0.0, 0.8333, 0.2375], ["H", 1.0, 0.3333, 0.2375], ["O", 0.5262, 0.3403, 0.9258], ["P", 0.7387, 0.7311, 0.8878], ["P", 0.9854, 0.3557, 0.598], ["O", 0.4863, 0.0366, 0.9125], ["P", 0.2742, 0.1622, 0.603], ["O", 0.8989, 0.5482, 0.8931], ["O", 0.3867, 0.8417, 0.9469], ["O", 0.6769, 0.8079, 0.5885], ["O", 0.8072, 0.7414, 0.6738], ["O", 0.0778, 0.69, 0.7974], ["O", 0.6365, 0.9505, 0.93], ["O", 0.3841, 0.16, 0.6206], ["O", 0.335, 0.7789, 0.7865], ["O", 0.5529, 0.0715, 0.9624], ["O", 0.6842, 0.6828, 0.6292], ["O", 0.2276, 0.5803, 0.633], ["O", 0.726, 0.9805, 0.7196], ["O", 0.6834, 0.0758, 0.6312], ["P", 0.5079, 0.342, 0.9553], ["O", 0.2808, 0.9036, 0.8199], ["O", 0.7526, 0.8114, 0.9173], ["O", 0.1159, 0.3501, 0.59], ["O", 0.2087, 0.8126, 0.5897], ["P", 0.6361, 0.8055, 0.9348], ["P", 0.7857, 0.7985, 0.65], ["O", 0.5504, 0.1765, 0.6564], ["O", 0.8304, 0.1911, 0.9639], ["P", 0.0757, 0.5018, 0.7027], ["P", 0.4895, 0.8664, 0.7767], ["O", 0.2311, 0.9203, 0.7719], ["O", 0.1077, 0.0276, 0.7329], ["Nb", 0.7017, 0.4138, 0.9029], ["O", 0.2307, 0.9062, 0.9043], ["O", 0.1545, 0.2095, 0.6955], ["O", 0.262, 0.6048, 0.9648], ["O", 0.9423, 0.3733, 0.7109], ["P", 0.3634, 0.9176, 0.8939], ["O", 0.8689, 0.6883, 0.9664], ["P", 0.236, 0.3665, 0.6844], ["O", 0.5496, 0.5433, 0.5903], ["P", 0.5132, 0.9759, 0.9389], ["O", 0.923, 0.8884, 0.6326], ["O", 0.5647, 0.9738, 0.6731], ["O", 0.1345, 0.8292, 0.966], ["P", 0.5658, 0.093, 0.7606], ["O", 0.4892, 0.4656, 0.9646], ["P", 0.2118, 0.8136, 0.7933], ["O", 0.9281, 0.1165, 0.6285], ["P", 0.1347, 0.305, 0.9327], ["O", 0.8541, 0.2253, 0.5879], ["O", 0.3826, 0.4203, 0.679], ["P", 0.3524, 0.8441, 0.5994], ["O", 0.3156, 0.297, 0.589], ["O", 0.7761, 0.317, 0.9276], ["O", 0.9934, 0.3146, 0.9272], ["O", 0.6752, 0.5769, 0.8965], ["Nb", 0.0339, 0.7333, 0.8943], ["O", 0.1468, 0.1087, 0.6227], ["O", 0.253, 0.1614, 0.7898], ["O", 0.6269, 0.2605, 0.5936], ["O", 0.9899, 0.4879, 0.5872], ["P", 0.1206, 0.1689, 0.7262], ["O", 0.9796, 0.3716, 0.6287], ["Nb", 0.2858, 0.642, 0.9288], ["O", 0.3799, 0.2035, 0.9646], ["O", 0.8947, 0.7816, 0.8814], ["O", 0.2327, 0.0529, 0.5808], ["O", 0.1306, 0.6455, 0.9175], ["P", 0.999, 0.8216, 0.9559], ["O", 0.678, 0.813, 0.9635], ["O", 0.197, 0.4559, 0.703], ["O", 0.473, 0.9881, 0.5856], ["P", 0.5272, 0.0938, 0.6835], ["O", 0.2, 0.037, 0.8497], ["O", 0.3775, 0.789, 0.8962], ["O", 0.1454, 0.3082, 0.9631], ["O", 0.4883, 0.9381, 0.7482], ["O", 0.5716, 0.799, 0.779], ["Nb", 0.8037, 0.1569, 0.7178], ["O", 0.3781, 0.728, 0.5896], ["O", 0.4812, 0.1652, 0.7577], ["O", 0.9952, 0.9536, 0.9644], ["Nb", 0.5412, 0.1241, 0.6197], ["O", 0.6507, 0.1846, 0.7016], ["P", 0.9831, 0.0336, 0.6171], ["O", 0.9914, 0.1795, 0.7314], ["O", 0.2427, 0.4529, 0.9216], ["O", 0.1324, 0.6386, 0.7145], ["O", 0.3835, 0.9691, 0.8647], ["O", 0.0491, 0.5064, 0.6705], ["P", 0.7084, 0.0268, 0.6583], ["O", 0.7156, 0.1792, 0.7518], ["O", 0.6607, 0.7678, 0.8698], ["O", 0.6449, 0.3626, 0.9678], ["P", 0.1133, 0.4665, 0.6472], ["O", 0.1308, 0.1866, 0.9196], ["O", 0.8261, 0.1292, 0.6754], ["P", 0.2368, 0.929, 0.848], ["O", 0.1428, 0.3493, 0.6587], ["O", 0.9535, 0.4534, 0.9633], ["Nb", 0.2751, 0.11, 0.7601], ["O", 0.9929, 0.8049, 0.9264], ["O", 0.812, 0.6767, 0.5888], ["P", 0.6804, 0.678, 0.5983], ["O", 0.2535, 0.2677, 0.7418], ["O", 0.7088, 0.8873, 0.6523], ["O", 0.6409, 0.3101, 0.8762], ["O", 0.5533, 0.0262, 0.7892], ["O", 0.1306, 0.781, 0.8597], ["O", 0.4955, 0.6859, 0.928], ["P", 0.8858, 0.321, 0.9462], ["O", 0.9645, 0.999, 0.5881], ["O", 0.3909, 0.9051, 0.6271], ["O", 0.3878, 0.0347, 0.6947]]}, "definitions": "The barrier for holes is the channel's valence edge less the insulator's, and that for electrons is the insulator's conduction edge less the channel's. By our own rule, the glass's valence edge passes over one filled level for every 20 anions, which in oxides usually puts it 0.2 to 0.7 eV under the highest, and with nitrogen can put it further. Its conduction edge passes over up to as many empty levels that are spread over fewer than ten atoms.", "run_times": ["r²SCAN and HSE06 on the channel's crystal (4 atoms): 11 s on 16 vCPUs (Intel Xeon).", "melt, quench and vibrations of the glass with PET-MAD, 6 runs (105 atoms): 2,939 to 4,250 s each on 4 vCPUs (AMD EPYC).", "r²SCAN relaxation of the glass in the DFT code, 6 runs (105 atoms): 269 to 955 s each on 16 vCPUs (Intel Xeon).", "levels of the glass in the DFT code, once with HSE06 and twice with dielectric-dependent PBE0, 6 runs (105 atoms): 385 to 1,620 s each on 16 vCPUs (Intel Xeon).", "melt and quench of the insulator on the channel with PET-MAD, 10 runs (282 atoms): 523 to 1,828 s each on 16 vCPUs (AMD EPYC, Intel Xeon).", "r²SCAN relaxation of the stack in the DFT code, 10 runs (372 atoms): 819 to 1,743 s each on 16 vCPUs (Intel Xeon)."]}